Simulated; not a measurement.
{"formula": "K4CeY3S8", "space_group": "R-3m", "property": "effective masses", "method": {"name": "r²SCAN+rVV10 without spin–orbit coupling or phonons, as the bare bands' conductivity masses, averaged over each edge's carriers at 300 K", "program": "The DFT code and BoltzTraP2 26.3.1", "known_error": "We have no test on magnets or on bands as narrow as its holes', whose masses depend strongly on the functional, and whose real carriers often hop as small polarons."}, "notes": ["A carrier's mass is the harmonic mean over directions.", "The distance to the next band is the least at one k-point, among the states within 0.1 eV of the edge.", "A density-of-states mass is that of one band with both spins which would hold as many carriers.", "The moments are held in their order, which a real crystal may have lost at 300 K. Another order, even of nearly the same energy, can halve or double a heavy mass.", "Values are capped at 50 mₑ. A heavier mass is only rough, and the interpolation's noise can make it far too light.", "The calculated cell is nearly 4 copies of a smaller one. That folds the bands, so the next band can be the same one, brought from another wavevector.", "The remaining notes are on the crystal's structure and ground state.", "r²SCAN leaves the 4f electron of trivalent Ce at the Fermi level, which can make an insulator a metal. A partly filled 4f shell has several states in r²SCAN, and a calculation can end in one that is up to 0.1 eV per atom above the lowest.", "Beside the open 4f shell of trivalent Ce, Eu or Yb, the gap in r²SCAN+rVV10 usually opens at the 4f levels, and was 4 to 8 times too narrow in our tests on five oxides.", "r²SCAN+rVV10 can choose the wrong magnetic order, or give one to a crystal that really has none."], "caution": "Some of these results are doubtful; see the notes after them.", "structure": {"cell": {"a": 8.149, "c": 21.798}, "sites": [["K", "3a", 0, 0, 0], ["K", "9e", 0.5, 0, 0], ["Ce", "3b", 0, 0, 0.5], ["Y", "9d", 0.5, 0, 0.5], ["S", "6c", 0, 0, 0.2346], ["S", "18h", 0.1624, 0.8376, 0.0979]], "relaxed_in": "r²SCAN+rVV10", "starting_structure": "a calculated one from the Alexandria database"}, "values": {"electron_mass_mₑ": 0.69, "electron_masses_by_direction_mₑ": {"in the ab plane": 0.65, "along c": 0.81}, "electron_density_of_states_mass_mₑ": 0.89, "effective_density_of_conduction_states_at_300_K_per_cm3": 2.1e+19, "distance_to_the_next_conduction_band_of_its_spin_eV": 0.0, "distance_to_the_conduction_bottom_of_the_other_spin_eV": 0.04, "hole_mass_mₑ": "over 50", "hole_masses_by_direction_mₑ": {"in the ab plane": "over 50", "along c": "over 50"}, "hole_density_of_states_mass_mₑ": 17, "effective_density_of_valence_states_at_300_K_per_cm3": 1.8e+21, "distance_to_the_next_valence_band_of_its_spin_eV": 2.05, "distance_to_the_valence_top_of_the_other_spin_eV": 2.03}, "ground_state": {"method": "r²SCAN+rVV10", "program": "dft", "energy_above_hull_meV_per_atom": 5, "magnetic_order": "ferromagnetic", "kind_of_order_is_decided_in_this_method": false}, "notes_on_the_results": {"notes": ["Two bands of one spin meet at the conduction bottom, to within 5 meV.", "Holes: 780 mₑ in the ab plane and 5500 along c, with a harmonic mean of 1100. Their density-of-states mass, that of one band with both spins which would hold as many carriers as all their valleys do, is 17.1 mₑ. At the edge's own wavevector, the next band of its spin lies 2.05 eV lower. Among the states within 0.1 eV of the edge, that vertical distance is no smaller. The other spin's edge lies about 2.03 eV lower.", "The gap of these bands, 0.68 eV, is well under HSE06's, 2.84, so their edges may be other states than the real ones, or have other shapes.", "The conduction band may be cerium's 4f, which r²SCAN misplaces.", "The remaining notes are on the crystal's structure and ground state.", "The magnetic order is undecided, since the lowest states are too close to rank with confidence. The spins lie 8.1 Å or more apart and hardly couple, so they would be paramagnetic at all but the lowest temperatures."]}, "run_times": {"this_property": ["r²SCAN+rVV10 single point with band energies, 6 runs (16 atoms, 128 k-points, spin-polarised): from 25 s (bands at 19 k-points) to 2.3 min (bands at 320 k-points) on 16 vCPUs (Intel Xeon), summing to 7.4 min.", "BoltzTraP2, band interpolation and Boltzmann transport (16 atoms, 8 bands, 262 irreducible k-points): 8 s on 4 vCPUs (Intel Xeon).", "Together these used 2.0 vCPU-hours."]}}